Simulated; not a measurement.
{"formula": "Na2Pt3O8", "space_group": "C2/m", "property": "effective masses", "method": {"name": "r²SCAN without spin–orbit coupling or phonons, as the bare bands' conductivity masses, averaged over each edge's carriers at 300 K", "program": "The DFT code and BoltzTraP2 26.3.1", "known_error": "Our tests don't cover masses that fail their checks, or that are from a gap under 0.1 eV."}, "notes": ["Carrier masses, by BoltzTraP2 on the DFT code's bands in r²SCAN without spin–orbit coupling, whose gap is 0.09 eV. They are averaged over the carriers in all of a band edge's valleys at 300 K, with one relaxation time. Below, k is in the reciprocal axes of the conventional cell. The figures in these notes are only a guide, and aren't given as values.", "The remaining notes are on the crystal's structure and ground state.", "The ground state's two gaps alone don't show whether spin–orbit coupling has inverted the bands.", "r²SCAN can choose the wrong magnetic order, or give one to a crystal that really has none."], "caution": "Some of these results are doubtful; see the notes after them.", "structure": {"cell": {"a": 11.172, "b": 6.182, "c": 5.235, "beta": 109.51}, "sites": [["Na", "4i", 0.2791, 0, 0.849], ["Pt", "2a", 0, 0, 0], ["Pt", "4h", 0, 0.2563, 0.5], ["O", "4i", 0.0957, 0, 0.4058], ["O", "4i", 0.4, 0, 0.5568], ["O", "8j", 0.0991, 0.2239, 0.8891]], "relaxed_in": "r²SCAN", "starting_structure": "a calculated one from the Alexandria database"}, "values": {"electron_mass_mₑ": null, "hole_mass_mₑ": null}, "ground_state": {"method": "r²SCAN", "program": "dft", "energy_above_hull_meV_per_atom": 14, "magnetic_order": "ferromagnetic", "kind_of_order_is_decided_in_this_method": false}, "notes_on_the_results": {"notes": ["Electrons, whose edge lies at a point near k = (1, 0.37, −0.5): 0.51 mₑ at 8° from c, 3.99 along b and 8.16 at 8° from the normal to the bc plane, with a harmonic mean of 1.29. Their density-of-states mass, that of one band with both spins which would hold as many carriers as all their valleys do, is 3.08 mₑ. At the edge's own wavevector, the next band of its spin lies 0.37 eV higher. Among the states within 0.1 eV of the edge, that vertical distance falls to about 0.14 eV. The other spin's edge lies about 1.79 eV higher.", "Holes, whose edge lies at a point near k = (1, 0.37, −0.5): 0.47 mₑ at 7° from c, 2.84 along b and 9.87 at 7° from the normal to the bc plane, with a harmonic mean of 1.16. Their density-of-states mass, that of one band with both spins which would hold as many carriers as all their valleys do, is 2.70 mₑ. At the edge's own wavevector, the next band of its spin lies 0.43 eV lower. Among the states within 0.1 eV of the edge, that vertical distance falls to about 0.12 eV. The other spin's edge lies about 0.22 eV lower.", "With a gap under 0.1 eV the masses are unsure, since a slight error in the levels could close it, or change a light mass greatly.", "The remaining notes are on the crystal's structure and ground state.", "The magnetic order is undecided, since the lowest states are too close to rank with confidence.", "In r²SCAN, a gap as narrow as this crystal's is often half the real one, or less."]}, "run_times": {"this_property": ["r²SCAN single point with band energies, 6 runs (13 atoms, 216 k-points, spin-polarised): from 12 s (bands at 2 k-points) to 31 s (bands at 320 k-points) on 16 vCPUs, summing to 1.9 min.", "BoltzTraP2, band interpolation and Boltzmann transport (13 atoms, 7 bands, 602 irreducible k-points): 8 s on 4 vCPUs (AMD EPYC).", "Together these used 31 vCPU-minutes."]}}